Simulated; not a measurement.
{"formula": "GdV0.375Ti0.625O3", "space_group": "Pnma", "property": "random alloy", "of": {"alloy": "GdV1-xTixO3", "x": 0.625}, "method": {"name": "r²SCAN+U (U = 1.4 eV on Ti and 1 eV on V) on a special quasirandom cell of 80 atoms, at 0 K and without the entropy of mixing; the gap is HSE06's without spin–orbit coupling, from that cell's highest filled level to its lowest empty one", "program": "The DFT code, and icet 4.0 for the arrangement", "known_error": "In our tests on seven magnetic oxides of Ti or V, HSE06's gap was 0.9 to 2.2 eV wider than the measured one."}, "notes": ["The gap is that of one small arrangement, whose outermost levels may lie on a few atoms, so it can differ in a larger cell.", "HSE06 can hold up the moments of an open d shell, and open a false gap in a compound that is really a metal, or make a real gap far too wide.", "r²SCAN+U can choose the wrong magnetic order for an end member, or give one to a crystal that really has none.", "The distances are means over each shared site's 6 nearest atoms.", "The formation energy is relative to ferromagnetic hcp Gd, Ti's fitted energy, V's fitted energy and O₂'s fitted energy."], "caution": "Some of these results are doubtful; see the notes after them.", "structure": {"cell": {"a": 5.67, "b": 7.714, "c": 5.375}, "sites": [["Gd", "4c", 0.0673, 0.25, 0.4822], [{"V": 0.375, "Ti": 0.625}, "4a", 0, 0, 0], ["O", "4c", 0.4633, 0.25, 0.6089], ["O", "8d", 0.198, 0.5558, 0.6932]], "relaxed_in": "r²SCAN+U", "starting_structure": "one between the relaxed GdVO3 and GdTiO3, both begun in the structure of GdVO3, which is a calculated one from the Materials Project"}, "values": {"band_gap_eV": 0.92, "mixing_energy_meV_per_atom": -7.8, "interaction_parameter_eV_per_shared_site": -0.167, "formation_energy_eV_per_atom": -3.439, "net_spin_moment_μB_per_atom": 1.13, "mean_sizes_of_spin_moments_in_atomic_spheres_μB": {"Gd": 6.82, "Ti": 0.34, "V": 2.02}, "density_g_per_cm3": 7.18, "volume_Å3_per_atom": 11.75, "volume_above_vegards_law_percent": 0.2, "mean_nearest_neighbour_distances_Å": {"V–O": 2.09, "Ti–O": 2.01}}, "ground_state": {"method": "r²SCAN+U", "program": "dft", "energy_above_hull_meV_per_atom": 0}, "notes_on_the_results": {"notes": ["Among measured and predicted phases the hull is of Gd2TiO5 (Pnma), TiVO3 (R-3), GdVO3 (Pnma) and V, and lies 4 meV per atom below the end members in this structure, from which the mixing energy is taken. The alloy lies below that hull.", "The cell's spins were started in the ferrimagnetic order that was found for GdTiO3, but any on V as they lie in GdVO3, with its ions' orbitals filled as in the end members. No other start was tried, so a lower state may exist, and a real alloy's spins may be disordered. The mixing energy is taken from each end member's own lowest state, which for GdVO3 is ferrimagnetic.", "Of its spins, 6 of the 6 on V and 4 of the 4 on Ti ended against the net moment, and none had turned over.", "The structure is the supercell's average, in GdVO3's symmetry, and the atoms lie up to 0.13 Å from its sites. A learned potential took the relaxation's first steps, and DFT finished it.", "The lowest calculated mixture of competing phases rests on the fitted energy of V, with which that metal's compounds are usually off by 0.1 eV for each of its atoms, and seldom by over 0.3. Alloys and other metal-rich compounds of V are left out in r²SCAN+U, and one of them might lower the mixture."]}, "run_times": {"this_property": ["r²SCAN+U single point, 12 runs (20 atoms, spin-polarised): from 8 s (24 k-points, light settings) to 2.1 min (180 k-points) on 4 vCPUs, summing to 13 min.", "r²SCAN+U single point, 33 runs (spin-polarised, light settings): from 15 s to 1.8 min (both of those: 20 atoms, 90 k-points) on 16 vCPUs, summing to 22 min.", "r²SCAN+U search for the lowest filling of the orbitals, 4 runs (20 atoms, 18 k-points, spin-polarised, light settings): 24 s to 13 min each on 4 vCPUs, summing to 16 min.", "r²SCAN+U relaxation, 2 runs (20 atoms, spin-polarised): 80 s (36 k-points, 9 steps) and 5.1 min (180 k-points, 5 steps) on 4 vCPUs (Intel Xeon).", "r²SCAN+U relaxation (20 atoms, 90 k-points, spin-polarised, 4 steps): 23 s on 16 vCPUs (AMD EPYC).", "r²SCAN+U single point with band energies (20 atoms, 180 k-points, bands at 117 k-points, spin-polarised): 4 s on one H100 GPU.", "r²SCAN+U single point with band energies (20 atoms, 180 k-points, bands at 42 k-points, spin-polarised): 88 s on 4 vCPUs (Intel Xeon Platinum 8488C).", "The learned potential PET-OMat, first guess at the structure, which DFT may not use (20 atoms): 10 s on 4 vCPUs (AMD EPYC).", "r²SCAN+U single point, 26 runs (20 atoms, spin-polarised): from 12 s (24 k-points, light settings) to 37 s (36 k-points, light settings) on 4 vCPUs (AMD EPYC), summing to 11 min.", "r²SCAN+U single point, 20 runs (spin-polarised): from 6 s (20 atoms, 36 k-points, light settings) to 9.8 min (80 atoms, 48 k-points) on 16 vCPUs (AMD EPYC), summing to 14 min.", "r²SCAN+U relaxation, 3 runs (spin-polarised): from 17 s (20 atoms, 36 k-points, 5 steps) to 10 min (80 atoms, 3×3×3 k-mesh, 6 steps) on 16 vCPUs (AMD EPYC), summing to 11 min.", "r²SCAN+U single point with band energies, 6 runs (spin-polarised): from 18 s (20 atoms, 180 k-points, bands at 14 k-points) to 14 min (80 atoms, 48 k-points, bands at 45 k-points) on 16 vCPUs (AMD EPYC), summing to 41 min.", "The learned potential PET-OMat, relaxations of the shaken end members, with the choice of their supercell (80 atoms): 36 s on 4 vCPUs (AMD EPYC).", "icet and the learned potential PET-OMat, search for a special quasirandom structure, and its relaxation to start DFT from (80 atoms): 43 s on 4 vCPUs (AMD EPYC).", "r²SCAN+U relaxation, unconverged (80 atoms, 3×3×3 k-mesh, spin-polarised, 6 steps): 15 min on 16 vCPUs (AMD EPYC).", "HSE06 single point with band energies, 2 runs (80 atoms, 8 k-points, bands at 3 k-points, spin-polarised): 6.8 to 7.3 min each on 32 vCPUs.", "PBEsol+U single point, 2 runs (80 atoms, 4 k-points, spin-polarised): 24 to 43 s each on 16 vCPUs.", "PBEsol+U search for the lowest filling of the orbitals (80 atoms, 4 k-points, spin-polarised, light settings): 13 min on 16 vCPUs (AMD EPYC).", "Together these used 42 vCPU-hours and 4 s of an H100.", "Its runs, timed or not, include those on its pure end members."]}}